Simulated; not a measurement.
{"step": "Ir(CH2CHCHCH2)* + O* → Ir(CH2CHCCH2)* + OH*", "face": "Ir(111)", "about": "Part of a network of reactions for the thermal atomic layer deposition of Ir on itself. The slab was cut from the crystal at rev-vdW-DF2's lattice (a = 3.859 Å), and is 11.1 Å thick, with its lowest 67% of atoms held. In rev-vdW-DF2's tests of this slab with Cl, CO and an adatom, a finer k-mesh than the energies' moved an energy of adsorption by up to 0.02 eV (1.0%), a wider cell (where the site was the same) by 0.05 eV (2.3%), and more held layers by 0.06 eV (2.9%), where the percentages are of those energies' mean size.", "method": "Plane-wave PAW DFT in our DFT code. rev-vdW-DF2 made the structures and vibrations, from starts that learned potentials proposed, and r²SCAN+rVV10, optB88-vdW and RPBE are single points on those structures. optB88-vdW is close kin to rev-vdW-DF2, so their agreement shows little, and RPBE has no dispersion, so it binds large fragments too weakly. A star marks what is adsorbed. Each fragment is alone in its cell on a clean face, where a film that grows is crowded and rough. Energies are electronic, with no zero-point energy unless they say so. The slab is Ir96, with its lowest 64 atoms held, in a cell of 1.03 nm² by 30 Å, with a dipole correction. Its k-mesh is 2×2 shifted for structures and 3×3 shifted for energies, which are extrapolated from a Gaussian smearing of 0.2 eV. Each energy had a search for lower electronic states. rev-vdW-DF2's also tested for a magnet, and the other methods have spin only where it found one. Wavenumbers are with the slab held still, so by the reduced mass the stretch of a bond to one of its atoms is too low, by up to about half where that atom is much the lighter. Reactants and products are each at their lowest found, and apart, from runs that aren't among those timed here. Atoms count as bonded within 1.22 times the sum of their covalent radii plus 0.1 Å, and hollows of different stacking aren't told apart.", "search": "The learned potential PET-MAD began 18 scans and 40 guesses with the bonds half made, and refined the lowest, which it also tried at 24 other places. Another learned potential climbed from 32 copies of the lowest tops. DFT tried 3 of the lowest paths, and a lower one may exist. Moves between sites and conformers are taken to be faster than the step. One calculator jumped between all these structures, which is the likely cause of any warning on its trajectory's energy.", "known_errors": ["Against 15 barriers of small molecules on Ru, Rh, Ir and NiAl, derived from measurements (three are those of functionals that match molecular beams, one of them RPBE), the mean absolute error was 0.41 eV (46% of the mean size) in rev-vdW-DF2, 0.50 (55%) in r²SCAN+rVV10, 0.35 (39%) in optB88-vdW and 0.16 (18%) in RPBE. On average rev-vdW-DF2 put the 7 from the gas 0.56 eV (77%) too low, the 5 splittings on the surface 0.29 eV (31%) too low and the 3 recombinations 0.28 eV (22%) too high. In rev-vdW-DF2, 29 differences between them of over 0.2 eV (0.87 on average) were 58% off, and 86% had the right sign. So rev-vdW-DF2 missed our pass mark (0.2 eV and 25%, with differences under 50% off and 85% right in sign). RPBE met it. Trends between faces are barely tested. No measured case had a halogen, a precursor or a large ligand, or was on Mo or a silicide.", "In all 26 whole reactions that were checked against tabulated enthalpies (of metal halides, carbonyls and RuO₄), all four methods put the way from the gaseous precursor to the film too far uphill, by a mean 1.6 to 1.9 eV a molecule (47% to 57% of the mean size). Their spread doesn't show this error, and how it's shared among the steps is unknown.", "A random 162 steps were searched again on PET-MAD alone, about three times as hard and from another seed. In rev-vdW-DF2 its top was over 0.1 eV lower (about 14% of a typical barrier) in 24, and that much higher in 11. Only 10 of the lower ones were converged saddles that lead to the products, and those were at most 0.5 eV lower.", "As a test of the program alone, VASP made r²SCAN+rVV10 single points on the same structures for 1099 steps of smaller fragments without spin. Its barriers differed from our DFT code's by a mean 0.004 eV (0.6% of their mean size), and by at most 0.03."], "outcome": "The top is a saddle that was converged on DFT's forces, with a negative curvature along its mode. DFT relaxations from its two sides gave the structures before and after it. Those could stop at 0.05 eV/Å, so either may be a shelf and no true minimum.", "top_above_the_reactants_eV": {"rev-vdW-DF2": 1.69, "r²SCAN+rVV10": 1.79, "optB88-vdW": 1.74, "RPBE": 1.98, "range": "0.29 eV, 16% of their mean size (0.10 eV without RPBE)"}, "reaction_energy_eV": {"rev-vdW-DF2": 0.42, "r²SCAN+rVV10": 0.37, "optB88-vdW": 0.49, "RPBE": 0.8, "range": "0.43 eV, 83% of their mean size (0.12 eV without RPBE)", "signs": "agree"}, "rates": {"about": "By transition-state theory, at kT/h over the highest in free energy of the top and the two sides, with no tunnelling, diffusion or count of equivalent paths. Where two fragments meet, a constant is per site, and is to be multiplied by both coverages. The adsorbate's atoms vibrate harmonically on a rigid slab, with imaginary modes and those under 50 cm⁻¹ raised to that, which understates the entropy of what is loosely bound.", "°C": [200, 300, 400], "forward": {"rev-vdW-DF2_zero_point_change_to_the_top_eV": -0.2, "rev-vdW-DF2_prefactor_over_the_top_at_300_°C_per_s": "2.2e+12", "log10_rate_constant_per_s": {"rev-vdW-DF2": [-3.5, -0.7, 1.3], "r²SCAN+rVV10": [-4.6, -1.6, 0.5], "optB88-vdW": [-4.1, -1.2, 0.9], "RPBE": [-6.6, -3.3, -0.9], "range": [3.1, 2.6, 2.2], "range_without_RPBE": [1.1, 0.9, 0.8]}}, "backward": {"rev-vdW-DF2_zero_point_change_to_the_top_eV": -0.15, "rev-vdW-DF2_prefactor_over_the_top_at_300_°C_per_s": "1.4e+13", "log10_rate_constant_per_s": {"rev-vdW-DF2": [1.2, 3.3, 4.8], "r²SCAN+rVV10": [-0.4, 2.0, 3.7], "optB88-vdW": [1.4, 3.5, 4.9], "RPBE": [2.1, 4.1, 5.5], "range": [2.5, 2.1, 1.8], "range_without_RPBE": [1.8, 1.5, 1.2]}}}, "in_rev-vdW-DF2": {"apart": {"Ir(CH2CHCHCH2)*": "Ir to 3 Ir", "O*": "O to 3 Ir", "Ir(CH2CHCCH2)*": "Ir to 3 Ir; C to 1 Ir (×2)", "OH*": "O to 2 Ir"}, "along_the_path": {"before": {"eV_against_the_top_on_the_structures_mesh": -1.49, "parting_C5–H6_Å": 1.1, "forming_H6–O12_Å": 2.64, "bonded": "Ir to 3 Ir; C to 1 Ir; O to 3 Ir"}, "top": {"eV_against_the_top_on_the_structures_mesh": 0.0, "parting_C5–H6_Å": 1.49, "forming_H6–O12_Å": 1.18, "bonded": "Ir to 3 Ir; C to 1 Ir; O to 2 Ir"}, "after": {"eV_against_the_top_on_the_structures_mesh": -0.59, "parting_C5–H6_Å": 2.79, "forming_H6–O12_Å": 0.99, "bonded": "Ir to 3 Ir; C to 1 Ir; O to 2 Ir"}}, "at_the_top": {"bonds_to_the_slab_Å": {"Ir1–Ir(s)": [2.52, 2.54, 2.61], "C2–Ir(s)": [2.13], "O12–Ir(s)": [2.05, 2.15]}, "own_bonds_Å": {"Ir1–C5": 2.06, "C2–C5": 1.49, "Ir1–C7": 2.21, "C5–C7": 1.42, "Ir1–C9": 2.14, "C7–C9": 1.43, "H6–O12": 1.18}, "bader_charge_e": -0.54, "bader_charges_e": {"Ir1": 0.23, "C2": -0.11, "C5": -0.24, "C7": -0.06, "C9": -0.14, "O12": -0.86}, "work_function_eV": {"clean": 5.75, "with_it": 4.85}, "d_band_centre_of_the_bonded_atoms_when_clean_eV": -2.13, "largest_move_of_a_slab_atom_Å": 0.12, "wavenumbers_cm-1": "1370i 41 76 96 132 142 201 230 278 333 363 399 481 499 554 595 659 696 876 886 922 997 1058 1068 1109 1165 1210 1279 1356 1387 1424 2892 2951 3005 3011 3099", "structure_Å": "Ir1 0.00 0.00 1.99; C2 -2.80 1.38 2.22; H3 -3.84 1.19 2.51; H4 -2.49 2.35 2.66; C5 -1.91 0.29 2.72; H6 -2.57 -0.95 2.24; C7 -1.08 0.43 3.86; H8 -0.99 1.39 4.38; C9 -0.09 -0.60 4.04; H10 0.75 -0.41 4.71; H11 -0.38 -1.65 3.94; O12 -3.30 -1.67 1.66; Ir(s) -1.32 -0.67 -0.08; Ir(s) 1.45 -0.72 0.06; Ir(s) 0.01 1.76 0.06; Ir(s) -2.75 1.69 0.12; Ir(s) -2.74 -3.04 0.10; Ir(s) -4.12 -0.70 0.05"}}, "run_times": ["a search for a fragment's poses with the learned potential PET-MAD (107 atoms): 844 s on 16 vCPUs (Intel Xeon).", "a search for a step's saddles with the learned potential PET-MAD (108 atoms): 1,393 s on 16 vCPUs (AMD EPYC).", "rev-vdW-DF2 search for a saddle and its ends in our DFT code, with the learned potential PET-MAD choosing the steps (108 atoms): 1,512 s on 16 vCPUs (Intel Xeon).", "rev-vdW-DF2 relaxation of a slab in our DFT code (96 atoms): 58 s on 16 vCPUs (AMD EPYC).", "rev-vdW-DF2 single point on a slab in our DFT code, with a search for lower electronic states, 3 runs (96 to 108 atoms): 37 to 632 s each on 16 vCPUs (AMD EPYC).", "r²SCAN+rVV10 single point on a slab in our DFT code, with a search for lower electronic states, 2 runs (96 to 108 atoms): 254 to 276 s each on 16 vCPUs (AMD EPYC).", "optB88-vdW single point on a slab in our DFT code, with a search for lower electronic states, 2 runs (96 to 108 atoms): 70 to 270 s each on 16 vCPUs (AMD EPYC, Intel Xeon).", "RPBE single point on a slab in our DFT code, with a search for lower electronic states, 2 runs (96 to 108 atoms): 52 to 72 s each on 16 vCPUs (AMD EPYC).", "searches for saddles and their ends with a learned potential, and not DFT (108 atoms): 10 s on one shared H100.", "rev-vdW-DF2 force constants of an adsorbate by finite differences in our DFT code, 2 runs (108 atoms): 1,000 to 1,086 s each on 16 vCPUs (AMD EPYC)."]}